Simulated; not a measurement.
{"formula": "SrAl2Sb2O7", "space_group": "R32", "property": "point defect", "of": {"defect": "Te on Sb's site"}, "method": {"name": "DD-RSH-CAM supercell at one k-point, with the atoms held where r²SCAN left them after a search in PBEsol, and corrected for its size", "program": "VASP 6.6.1, with our DFT code for the band gap and the permittivities, and pydefect 0.10.1 for the correction", "known_error": "Seventeen donors' levels were 0.19 eV from measured ones on average, but the six deeper than 0.1 eV were 0.4 off and the worst 1.7."}, "notes": ["Charges from +1 to −3 were calculated, in a supercell of 48 atoms whose images lie 9.9 Å apart. There, at one mean-value k-point, away from Γ, VASP relaxed 14 defect structures with PBEsol, and then, with r²SCAN, the best at each charge that the defect held. A relaxation stops, often at its first step in the second functional, once it is predicted to gain under 4 meV more in the first or 8 meV in the second, and that gain is counted. One that runs out of steps may have up to 50 meV left. The size correction (after Kumagai and Oba) uses a static permittivity of 6.0 to 8.8 by axis.", "Only the nearest neighbours are listed, so longer bonds may be left out.", "The remaining notes are on the crystal's structure and ground state.", "The gap in r²SCAN is typically 20 to 30% too narrow, by our tests."], "caution": "Some of these results are doubtful; see the notes after them.", "values": {"host_band_gap_eV": 5.68, "stable_charges": [1, 0, -1, -2, -3], "transition_levels": [{"charges": "+1/0", "above_valence_band_eV": 4.43, "below_conduction_band_eV": 1.25}, {"charges": "0/-1", "above_valence_band_eV": 4.75, "below_conduction_band_eV": 0.94}, {"charges": "-1/-2", "above_valence_band_eV": 5.11, "below_conduction_band_eV": 0.57}, {"charges": "-2/-3", "above_valence_band_eV": 5.15, "below_conduction_band_eV": 0.53}]}, "structure": {"cell": {"a": 5.36, "c": 23.355}, "sites": [["Sr", "3a", 0, 0, 0], ["Al", "6c", 0, 0, 0.4263], ["Sb", "6c", 0, 0, 0.2214], ["O", "3b", 0, 0, 0.5], ["O", "18f", -0.0002, 0.613, 0.0672]], "relaxed_in": "r²SCAN", "starting_structure": "a calculated one, made by putting other elements into a structure from the Materials Project or the Crystallography Open Database and relaxing it with the learned potential PET-OMat"}, "ground_state": {"method": "r²SCAN", "program": "our DFT code", "energy_above_hull_meV_per_atom": 25, "magnetic_order": "none"}, "notes_on_the_results": {"notes": ["VASP then ran DD-RSH-CAM on five of the defect's structures and on the perfect cell, with the atoms held. Those are the states that were stable in r²SCAN or might become so, and the hybrid hasn't tested any other charge. The valence-band top is the perfect cell's highest level, moved by r²SCAN's step from its k-point to the true top, and the gap of 5.7 eV is DD-RSH-CAM's by our DFT code. These values leave out spin–orbit coupling, which hardly changes the ground state's gap. DD-RSH-CAM's share of exact exchange falls from 100% at short range to 30% at long range, which is the inverse of the crystal's electronic permittivity, and is half way between at 0.4 Å.", "As the Fermi level rises through the gap, the defect's charge goes from +1 to 0, then −1, then −2, then −3. (+1/0) lies 4.43 eV above the valence-band top and 1.25 eV below the conduction-band bottom. (0/−1) lies 4.75 eV above the valence-band top and 0.94 eV below the conduction-band bottom. (−1/−2) lies 5.11 eV above the valence-band top and 0.57 eV below the conduction-band bottom. (−2/−3) lies 5.15 eV above the valence-band top and 0.53 eV below the conduction-band bottom.", "Counting from the valence-band top, the study from r²SCAN's energies, in HSE06's gap of 4.4 eV, has (+1/0) at 3.16 eV; (0/−1) at 3.59 eV; (−1/−2) at 3.95 eV; (−2/−3) at 4.19 eV. That puts (+1/0) 1.21 eV, (0/−1) 0.78 eV, (−1/−2) 0.42 eV and (−2/−3) 0.18 eV below HSE06's conduction-band bottom.", "At a charge of +1, it has 3 O at 1.88 Å, where Sb had 3 O at 1.96 Å. At a charge of 0, with one unpaired electron and 54% of the atoms' spin on one Te, it has 3 O at 1.93 to 2.03 Å, where Sb had 3 O at 1.96 Å. At a charge of −1, it has 2 O at 1.97 Å, where Sb had 3 O at 1.96 Å (of which 1 O is now 2.62 Å away), and lies 0.5 Å off the site. At a charge of −2, with one unpaired electron and 49% of the atoms' spin on one Te, it has 2 O at 2.04 to 2.13 Å, where Sb had 3 O at 1.96 Å (of which 1 O is now 2.96 Å away), and lies 0.6 Å off the site. At a charge of −3, it has 1 O at 2.03 Å, where Sb had 3 O at 1.96 Å (of which 2 O are now 2.93 to 3.17 Å away), and lies 1.0 Å off the site, and one Sr atom has moved 0.8 Å towards the defect's site.", "At a charge of −1, DD-RSH-CAM leaves a force of 1.6 eV/Å, net of any in the perfect cell, on an atom, so that state might gain up to some tenths of an eV by relaxing.", "The charge −2 is stable by only 0.02 eV, which is within this method's error, so it may not be stable at all. In the study in r²SCAN, the last electron at a charge of −2 and −3 is bound hardly more deeply, if at all, than one that traps itself in the perfect crystal, which gains 0.32 eV with its self-interaction avoided. So it may belong or pass to the host, and those charges may not be stable. In our tests on nine oxides of Zn, Cd or main-group metals, DD-RSH-CAM's gap was always wider than the measured one, by 0.7 eV on average. So this gap may be too wide, and levels may lie nearer one edge or both than is given."]}, "run_times": {"this_property": ["Our DFT code, r²SCAN DFPT permittivity and Born charges with their ground state (12 atoms, 49 k-points, further k-points of its own for the field's response): 13 s on 4 vCPUs (Intel Xeon 6975P-C).", "Our DFT code, RPA@r²SCAN dielectric matrix at one q-point with its ground state (12 atoms, 4 k-points, 808 empty bands, 150 eV screening cutoff): 11 s on 16 vCPUs (Intel Xeon).", "Our DFT code, DD-RSH-CAM single point (12 atoms, 36 k-points): 20 s on 16 vCPUs (AMD EPYC).", "Our DFT code, r²SCAN single point (12 atoms, 49 k-points): 4 s on 4 vCPUs (AMD EPYC).", "Our DFT code, HSE06 single point (12 atoms, 36 k-points): 21 s on 16 vCPUs (AMD EPYC).", "Our DFT code, r²SCAN single point with band energies (12 atoms, 108 k-points, bands at 4 k-points): 11 s on 4 vCPUs (AMD EPYC).", "Our DFT code, r²SCAN DFPT Γ-point phonons, permittivity and Born charges with their ground state (12 atoms, 49 k-points, further k-points of its own for the field's response): 29 s on 16 vCPUs (AMD EPYC).", "pydefect, finite-size charge corrections, 19 runs: 2 to 3 s each on 4 vCPUs, summing to 40 s.", "Its runs, timed or not, include those on the perfect crystal, and the semilocal search for the defect's structures."]}}